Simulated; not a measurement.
{"formula": "BaAg2SiTeSe3", "space_group": "Cm", "property": "band gap under pressure", "method": {"name": "r²SCAN+rVV10, from cells of slightly less and more volume with the shape and atoms relaxed, at 0 K", "program": "dft", "known_error": "In our tests of r²SCAN on nine mostly stiff crystals without moments, the gap's dE/d ln V was on average 1.0 eV from the measured one and its dE/dP 7 meV per GPa, though a soft crystal's error per GPa can be many times that."}, "notes": ["The slopes leave out spin–orbit coupling, which can change them.", "The remaining notes are on the crystal's structure and ground state.", "r²SCAN+rVV10 puts Cu's and Ag's filled d levels too high, so such a compound's gap is typically 0.6 to 1.1 eV too narrow, and can close."], "caution": "Some of these results are doubtful; see the notes after them.", "values": {"gap_slope_with_pressure_meV_per_GPa": -30.7, "gap_slope_with_log_volume_eV": 1.23, "least_direct_gap_slope_with_log_volume_eV": 3.48, "hydrostatic_bulk_modulus_GPa": 40.1}, "structure": {"cell": {"a": 8.389, "b": 9.984, "c": 6.594, "beta": 128.26}, "sites": [["Ag", "4b", 0, 0.2438, 0], ["Ba", "2a", 0.4868, 0, 0.4594], ["Si", "2a", 0.022, 0, 0.5097], ["Te", "2a", 0.6654, 0, 0.0955], ["Se", "2a", 0.0291, 0, 0.8608], ["Se", "4b", 0.1684, 0.1894, 0.503]], "relaxed_in": "r²SCAN+rVV10", "starting_structure": "a calculated one from the Open Quantum Materials Database"}, "ground_state": {"method": "r²SCAN+rVV10", "program": "dft", "energy_above_hull_meV_per_atom": 46, "band_gap_eV": 0.69, "band_gap_with_spin_orbit_eV": 0.69, "magnetic_order": "none"}, "notes_on_the_results": {"notes": ["With 2% less and more volume (steps of 0.02 in ln V), and the shape and atoms relaxed, the pressure changes by +0.84 and −0.77 GPa, which is a bulk modulus of 40.1 GPa. Each 1% of volume changes a by 0.72%, b by 0.17% and c by 0.30%, and the angles too.", "The r²SCAN+rVV10 gap changes by −25 meV when squeezed and by +25 meV when stretched, so dE/d ln V is 1.23 eV and dE/dP is −30.7 meV per GPa.", "The least direct gap changes by −68 meV when squeezed and by +71 meV when stretched, so its dE/d ln V is 3.48 eV and its dE/dP is −86.8 meV per GPa.", "Its elastic constants didn't settle whether the structure is mechanically stable, and these results are for it with its symmetry kept."]}, "run_times": {"this_property": ["r²SCAN+rVV10 relaxation in a fixed cell, 7 runs (8 atoms, 192 k-points): from 11 s (1 step) to 39 s (6 steps) on 16 vCPUs (AMD EPYC), summing to 3.0 min.", "r²SCAN+rVV10 single point with band energies, 3 runs (8 atoms, bands at 60 k-points): from 9 s (5×5×5 k-mesh) to 10 s (105 k-points) on 16 vCPUs (AMD EPYC), summing to 28 s.", "Together these used 55 vCPU-minutes."]}}